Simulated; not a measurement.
{"formula": "CuHg2AlTe4", "space_group": "Pmn2_1", "property": "point defect", "of": {"defect": "Gd on Hg's site"}, "method": {"name": "r²SCAN+rVV10 supercell at one k-point, searched from several starting structures in PBEsol, corrected for its size, and set against HSE06's band edges, with the 4f electrons of Gd held in the core, as many as Gd³⁺ has, but put in the valence for a final correction to the energy", "program": "VASP 6.6.1, with our DFT code for the band edges and the permittivity, and pydefect 0.10.1 for the correction", "known_error": "This sort of defect wasn't checked systematically, but donors' levels deeper than 0.1 eV were 0.4 eV from measured ones on average, and anion vacancies' 0.6 eV; any level at which the 4f shell of Gd gains or loses an electron is missing, and so is any charge that needs one; formation energies were 0.5 eV off for Schottky and Frenkel pairs, nearly all in halides, and a like calculation of neutral oxygen vacancies was 0.8 eV off. The correction for Gd's 4f electrons hasn't been checked against measurement."}, "notes": ["Charges from +1 to −1 were calculated, in a supercell of 48 atoms whose images lie 10.6 Å apart. There, at one mean-value k-point, away from Γ, VASP relaxed twelve defect structures with PBEsol, and then, with r²SCAN+rVV10, the best at each charge that the defect held. A relaxation stops, often at its first step in the second functional, once it is predicted to gain under 4 meV more in the first or 8 meV in the second, and that gain is counted. One that runs out of steps may have up to 50 meV left. The size correction (after Kumagai and Oba) uses a static permittivity of 13.6 to 15.5 by axis, from our DFT code's perturbation theory with r²SCAN. That functional gives this crystal a direct gap of only 0.54 eV, so the permittivity is a rough one, from a coarse k-mesh that avoids the points of high symmetry.", "This Gd has its usual valence at a charge of +1, so at −1 the last electrons may be trapped on the host's atoms beside it. Only the nearest neighbours are listed, so longer bonds may be left out.", "The remaining notes are on the crystal's structure and ground state.", "The ground state's two gaps alone don't show whether spin–orbit coupling has inverted the bands.", "r²SCAN+rVV10 puts Cu's and Ag's filled d levels too high, so such a compound's gap is typically 0.6 to 1.1 eV too narrow, and can close.", "With spin–orbit coupling a gap in r²SCAN+rVV10 is usually too narrow, unless the bands are inverted, so it needn't be nearer the real one than the gap without."], "structure": {"cell": {"a": 8.758, "b": 7.67, "c": 7.291}, "sites": [["Cu", "2a", 0, 0.1577, 0], ["Hg", "4b", 0.2475, 0.3282, 0.4918], ["Al", "2a", 0, 0.8324, 0.4999], ["Te", "2a", 0, 0.1446, 0.6475], ["Te", "2a", 0, 0.8524, 0.1398], ["Te", "4b", 0.244, 0.3191, 0.1053]], "relaxed_in": "r²SCAN+rVV10", "starting_structure": "a calculated one from the Alexandria database"}, "values": {"host_band_gap_eV": 1.01, "stable_charges": [1, -1], "transition_levels": [{"charges": "+1/-1", "above_valence_band_eV": 0.76, "below_conduction_band_eV": 0.26}], "formation_energy_with_fermi_level_at_valence_band_top_eV": {"+1": 0.99, "-1": 2.5}, "formation_energy_with_fermi_level_in_mid_gap_eV": 1.5, "growth_for_these_energies": {"favours_the_defect": "most", "chemical_potentials_from_elements_at_0_K_eV": {"Gd": -3.64, "Hg": 0.0}, "in_equilibrium_with": ["the phases into which the crystal would decompose, in its place", "elemental Cu", "solid HgTe from the Materials Project", "solid CuAlTe₂ from the Materials Project", "solid Gd₂Te₃ from the Materials Project", "solid HgAl₂Te₄ from the Materials Project"]}}, "ground_state": {"method": "r²SCAN+rVV10", "program": "our DFT code", "energy_above_hull_meV_per_atom": 7, "magnetic_order": "none"}, "notes_on_the_results": {"notes": ["Aligned by the mean electrostatic potential, HSE06's valence-band top lies 0.31 eV below r²SCAN+rVV10's, and its conduction-band bottom 0.18 eV above r²SCAN+rVV10's, whose gap is 0.52 eV with the supercell's settings. These values leave out spin–orbit coupling, which narrows the ground state's gap by 0.19 eV. Unless it is said below, a deep level stays put while those edges move, so its depth changes by that edge's shift.", "The level (+1/−1) takes more than one electron at once (negative U), and there the charge 0 lies 0.25 eV higher by a hydrogen-like estimate.", "At a charge of +1, it has 4 Te at 2.94 to 2.97 Å, where Hg had 4 Te at 2.82 Å. At a charge of −1, it has 4 Te at 2.95 to 3.17 Å and 1 Hg at 2.96 Å, where Hg had 4 Te at 2.82 Å, and lies 0.7 Å off the site, and one Hg atom has moved 1.8 Å towards the defect's site.", "These energies put the crystal 7 meV per atom above its competing phases of other formulas, which is within the functional's error, so it is taken as level with them, which narrows the chemical potentials' range or fixes them.", "The 4f electrons of Gd are held in the core, so any band edge, level or trapping that they would bring is left out. But the competing phases have those electrons in the valence. So VASP repeated the finished supercell that way at a charge of +1, with the atoms held and seven more unpaired electrons, and likewise the ferromagnetic metal. That moved the formation energy by +0.17 eV at +1, which the energies here include. The change at +1 is taken to hold at a charge of −1 too, where Gd's own state is much the same. Each charge's spin and structure were chosen with the 4f electrons still in the core."]}, "run_times": {"this_property": ["Our DFT code, r²SCAN single point, 2 runs (16 atoms): 10 s (24 k-points) and 51 s (96 k-points) on 4 vCPUs.", "Our DFT code, r²SCAN single point with band energies, 2 runs (16 atoms): 12 s (54 k-points, bands at 4 k-points) and 19 s (48 k-points, bands at 74 k-points) on 16 vCPUs (Intel Xeon).", "Our DFT code, r²SCAN single point with band energies (16 atoms, 48 k-points, bands at 4 k-points): 52 s on 4 vCPUs (Intel Xeon Platinum 8488C).", "Our DFT code, HSE06 single point with band energies (16 atoms, 36 k-points, bands at 1 k-point): 3.7 min on 32 vCPUs (Intel Xeon).", "Our DFT code, HSE06 single point (16 atoms, 36 k-points): 1.9 min on 32 vCPUs (Intel Xeon).", "Our DFT code, r²SCAN DFPT permittivity and Born charges with their ground state (16 atoms, 3×3×3 k-mesh): 8.8 min on 16 vCPUs (AMD EPYC).", "Our DFT code, r²SCAN DFPT Γ-point phonons with their ground state (16 atoms, 3×3×3 k-mesh): 1.7 h on 16 vCPUs (AMD EPYC).", "pydefect, finite-size charge corrections, 12 runs: 2 to 4 s each on 4 vCPUs (Intel Xeon), summing to 27 s.", "Its runs, timed or not, include those on the perfect crystal, and any on an element, but not those behind its hull of competing phases."]}}